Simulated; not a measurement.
{"formula": "In2AlP3", "space_group": "I-4m2", "property": "Seebeck coefficient against doping and temperature", "of": {"carriers": "electrons"}, "method": {"name": "Boltzmann equation at a constant relaxation time, on HSE06's bands with spin–orbit coupling, as our own script fitted them to its levels and r²SCAN's", "program": "The DFT code and BoltzTraP2 26.3.1", "known_error": "In our only tests with gaps over 1 eV in r²SCAN, on three oxides and TiCoSb, whose gaps reach 2.2 eV, it fell short of all 14 measured coefficients, typically by a third. Our checks add no k-points between the lines that a note describes, so a value can occasionally be off by several times what they show, above all where many bands cross near an edge, as in a supercell."}, "notes": ["Each mass is that of one parabolic band with as many electrons and the same conductivity or Seebeck coefficient.", "The values without an axis are for grains of all orientations side by side.", "While one sign of carrier conducts, the coefficient depends on how the relaxation time changes with energy, and not on its length. The second set of values has scattering in proportion to the density of states, which in doped crystals missed measurements by more, nearly always falling short, and sometimes had the wrong sign.", "Doping only moves the Fermi level in the static crystal's bands, which is crude at 10²¹ per cm³. Phonon drag and polarons are left out, and whether the crystal can be so doped or so heated isn't calculated.", "The remaining notes are on the crystal's structure and ground state.", "The gap in r²SCAN is typically 20 to 30% too narrow, by our tests."], "values": {"net_doping_per_cm3": [1e+18, 1e+19, 1e+20, 1e+21], "seebeck_coefficient_microvolt_per_K": {"300 K": [-254, -113, -92, -43], "600 K": [-427, -259, -160, -80], "900 K": [-562, -374, -224, -116]}, "seebeck_coefficient_with_scattering_by_density_of_states_microvolt_per_K": {"300 K": [-197, -39, 18, 3], "600 K": [-297, -114, 3, -12], "900 K": [-385, -193, -42, -24]}, "seebeck_coefficient_by_axis_microvolt_per_K": {"a": {"300 K": [-256, -117, -91, -46], "600 K": [-430, -262, -158, -83], "900 K": [-563, -374, -223, -117]}, "c": {"300 K": [-246, -100, -97, null], "600 K": [-414, -249, -167, null], "900 K": [-558, -372, -229, -114]}}, "conductivity_over_relaxation_time_1e18_per_ohm_m_s": {"300 K": [0.18, 1.6, 9.4, 65], "600 K": [0.13, 1.2, 8.8, 63], "900 K": [0.097, 0.94, 8.0, 62]}, "conductivity_over_relaxation_time_by_axis_1e18_per_ohm_m_s": {"a": {"300 K": [0.21, 1.8, 11, 75], "600 K": [0.15, 1.4, 10, 74], "900 K": [0.11, 1.1, 9.5, 73]}, "c": {"300 K": [0.13, 1.1, 5.4, 46], "600 K": [0.088, 0.77, 5.3, 42], "900 K": [0.062, 0.6, 5.0, 40]}}, "fermi_level_above_the_conduction_band_bottom_eV": {"300 K": [0.0, 0.1, 0.23, 0.48], "600 K": [-0.09, 0.04, 0.2, 0.46], "900 K": [-0.24, -0.06, 0.15, 0.44]}, "conductivity_mass_in_electron_masses": {"300 K": [0.15, 0.18, 0.3, 0.43], "600 K": [0.21, 0.23, 0.32, 0.44], "900 K": [0.29, 0.3, 0.35, 0.45]}, "seebeck_mass_in_electron_masses": {"300 K": [0.15, 0.19, 0.7, 1.5], "600 K": [0.3, 0.37, 0.72, 1.4], "900 K": [0.57, 0.61, 0.85, 1.4]}, "highest_power_factor_over_relaxation_time_1e10_W_per_m_K2_s": {"300 K": 12, "600 K": 41, "900 K": 84}, "doping_at_that_power_factor_per_cm3": {"300 K": 1e+21, "600 K": 1e+21, "900 K": 1e+21}, "seebeck_coefficient_at_that_power_factor_microvolt_per_K": {"300 K": -43, "600 K": -80, "900 K": -116}, "with_a_coefficient_of_at_least_100_microvolt_per_K": {"highest_power_factor_over_relaxation_time_1e10_W_per_m_K2_s": {"300 K": 7.2, "600 K": 32}, "doping_at_that_power_factor_per_cm3": {"300 K": 7e+19, "600 K": 4e+20}, "seebeck_coefficient_at_that_power_factor_microvolt_per_K": {"300 K": -100, "600 K": -100}}, "gap_of_these_bands_eV": 2.07}, "structure": {"cell": {"a": 4.067, "c": 17.308}, "sites": [["In", "4e", 0, 0, 0.3377], ["Al", "2a", 0, 0, 0], ["P", "2c", 0, 0.5, 0.25], ["P", "4f", 0, 0.5, 0.5737]], "relaxed_in": "r²SCAN", "starting_structure": "a calculated one, made by putting other elements into a structure from the Materials Project or the Crystallography Open Database and relaxing it with the learned potential PET-OMat"}, "ground_state": {"method": "r²SCAN", "program": "dft", "energy_above_hull_meV_per_atom": 15, "magnetic_order": "none"}, "notes_on_the_results": {"notes": ["The bands are r²SCAN's, corrected by a fit to HSE06's own levels at 52 k-points. Near the edges the fit misses a point that is left out of it by about 3 meV, on average.", "The bands have a gap of 2.07 eV, against a gap of 1.75 eV in r²SCAN with spin–orbit coupling.", "Within 0.3 eV of their bottom, the conduction bands have minima at Γ (one valley), at the zone-boundary point k = (0, 0, 1) (one valley, 0.17 eV higher) and at the zone-boundary point k = (0.5, 0.5, 0) (2 valleys, 0.19 eV higher). Here k is in the reciprocal axes of the conventional cell. Valleys with a barrier of under 15 meV between them count as one. Where two bands cross, the interpolation can make the crossing look like a valley.", "The sums count the calculated bands' states within 1.2 eV of the band edges, with BoltzTraP2's limit on the Fermi function's argument (fd._FD_XMAX) set to 60. For the second set, our script finds the mean squared velocity at each energy in bins of 0.005 meV, on up to eight randomly shifted k-meshes.", "BoltzTraP2 interpolated the bands from 526 k-points that symmetry leaves distinct, and misses further points near the edges by about 1 meV. The crystal's lattice planes lie up to 8.7 Å apart, so each k-point near a band edge was put on a line of 12 across the zone, at right angles to those planes. As a check, the sums were repeated with lines of half as many, and with a Fourier series that is smoother from one line to the next, each time with other random shifts. That changes the given tables of Seebeck coefficients and conductivities by 5% or less, with a coefficient's size taken as at least 86 μV/K and at most 500. Any that it changes by over 5%, or doesn't give, is null, as is an axis's coefficient wherever its conductivity is. So is any mass or power factor that rests on one, or itself changes by over 10%, or whose best doping isn't settled.", "The highest power factor is sought among the dopings of 10¹⁷ to 10²¹ per cm³ that give the coefficient the carriers' own sign, and leave the Fermi level within 0.5 eV of the gap. At 300, 600 and 900 K it is still rising at one of those limits. At 300 and 600 K its coefficient is under 100 μV/K in size, so the carriers' own conduction of heat would leave a poor thermoelectric."]}, "run_times": {"this_property": ["r²SCAN+SOC single point with band energies, 3 runs (6 atoms, 64 k-points): from 10 s (bands at 12 k-points) to 16 s (bands at 19 k-points) on 4 vCPUs (AMD EPYC), summing to 41 s.", "r²SCAN+SOC single point with band energies, 4 runs (6 atoms, 64 k-points): from 14 s (bands at 119 k-points) to 35 s (bands at 151 k-points) on 16 vCPUs, summing to 98 s.", "Gaussian-process model of a hybrid's correction to the bands, 3 runs: 1 to 2 s each on 4 vCPUs, summing to 4 s.", "HSE06+SOC single point with band energies, 2 runs (6 atoms, 75 k-points, light settings): 98 s (bands at 18 k-points) and 2.0 min (bands at 22 k-points) on 16 vCPUs (AMD EPYC).", "BoltzTraP2, band interpolation and Boltzmann transport, 3 runs (6 atoms, 14 bands): from 29 s (526 irreducible k-points) to 35 s (413 irreducible k-points) on 4 vCPUs (AMD EPYC), summing to 99 s.", "BoltzTraP2, band interpolation and search for valleys (6 atoms, 14 bands, 230 irreducible k-points): 11 s on 4 vCPUs (AMD EPYC).", "Together these used 95 vCPU-minutes."]}}